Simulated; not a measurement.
{"formula": "KYMgCl6", "space_group": "P-31c", "property": "Bader charges", "method": {"name": "r²SCAN+rVV10, with Bader's analysis of the density", "program": "our DFT code", "known_error": "In our tests on over 100 crystals, our DFT code's and VASP's mean charges of an element differed by 0.01 e in the median, and by about 0.3 e at most, in perchlorates, where our DFT code's match a calculation with all the electrons."}, "notes": ["A Bader charge is not an oxidation state: in a salt it's usually smaller, and in an alloy it also counts how the atoms share the space.", "Our own script averages the atoms' charges, and gives any maximum of the density on a bond between two like atoms of a non-metal or metalloid to those atoms.", "The remaining notes are on the crystal's structure and ground state.", "The gap of a halide in r²SCAN+rVV10 is typically 25 to 35% too narrow, by our tests."], "structure": {"cell": {"a": 6.694, "c": 13.178}, "sites": [["K", "2b", 0, 0, 0], ["Y", "2c", "1/3", "2/3", 0.25], ["Mg", "2d", "2/3", "1/3", 0.25], ["Cl", "12i", 0.0147, 0.3776, 0.6392]], "relaxed_in": "r²SCAN+rVV10", "starting_structure": "a calculated one from the Alexandria database"}, "values": {"mean_charges_e": {"K": 0.88, "Y": 2.19, "Mg": 1.74, "Cl": -0.8}, "mean_basin_volumes_Å3": {"K": 21.6, "Y": 13.9, "Mg": 5.5, "Cl": 34.9}}, "ground_state": {"method": "r²SCAN+rVV10", "program": "our DFT code", "energy_above_hull_meV_per_atom": 19, "magnetic_order": "none"}, "notes_on_the_results": {"notes": ["The basins leave out 2% of the cell, where the density is under 0.001 electrons per bohr³."]}, "run_times": {"this_property": ["Our DFT code, r²SCAN+rVV10 single point with Bader charges (18 atoms, 108 k-points): 10 s on 16 vCPUs (Intel Xeon)."]}}